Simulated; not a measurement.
{"series": "A molecule breaks one of a surface atom's bonds (the etchant: HF; the surface: α-cristobalite SiO₂(101) with 4.9 single silanols per nm²; the site: 1; the bond: to OH; the atom's end groups: (OH); the atom's bonds to the solid: 3; the reacting element: Ti)", "what_changes": "the proton's relay", "about": "These values are gathered from the members' own records, and the series may have further members that aren't given here. A pair of members is compared in the methods that have both. The methods disagree on it if two put it in opposite orders, each by more than any stated margin, and it's otherwise too close to tell if one is within that margin. Signs are counted likewise. A percentage is null where the mean size is within the margin. Agreement between methods doesn't show that they're right.", "quantities": [{"quantity": "the adsorption energy, in eV", "methods_and_checks": ["Plane-wave PAW DFT on slabs in VASP 6.6.1, with no zero-point terms. A learned potential proposed the structures, r²SCAN+rVV10 converged them, and any other method is a single point on those. Where 17 saddles from the same search were set against experiments, mostly for small molecules on silicon and metals, r²SCAN+rVV10's energy from the gas was off by 0.38 eV on average (70% of their mean size), and too low in 16. Against seven measured activation energies of eliminations from silanes, halodisilanes and germanes in the gas, r²SCAN+rVV10 with zero-point terms was off by 0.18 eV on average (8%), and missed our mark on the changes between like reactions (0.28 eV off, or about 100% of their mean size). On those molecules ωB97M-V (7%) and CCSD(T) (5%) met our marks. The highest step of one atom's removal didn't predict the measured activation energies of eight whole etches of Si and SiO₂, and missed our mark. Three of those, all by halogens or their atoms, had a stage for which no path to a stable product was found, and the other five were off by 0.8 eV on average (about 80%). These checks, and any counts of repeated searches, are from calculations in our DFT code, another code. The quickest 26 of 28 steps that were searched afresh in both codes had the same sort of outcome, though in one a search found only a part of the path. Their r²SCAN+rVV10 barriers and other energies differed by a mean 0.018 eV (under 2%), and by at most 0.05 eV but for two reaction energies (0.13 and 0.28 eV), whose searches probably found different products. The other 2 weren't compared. RPBE has no dispersion term, so can put a state that dispersion binds, as it does a large adsorbed molecule, far too high. The methods' agreement is therefore also counted without it. A value “on a cluster” is a hybrid's on the slab, corrected to the named method on a cluster that is cut from it, and so isn't independent of that hybrid's."], "members": [{"member": "H₂O", "note": "Its own record lists a doubt. Its path starts with one bond already parted, for which no saddle was located.", "r²SCAN+rVV10": -1.56, "CCSD(T) on a cluster": -1.35, "HSE06-D3(BJ)": -1.37, "rev-vdW-DF2": -1.39, "RPBE": -0.66, "ωB97M-V on a cluster": -1.37}, {"member": "none", "note": "Its own record lists a doubt. Its path starts with one bond already parted, for which no saddle was located.", "r²SCAN+rVV10": -0.71, "HSE06-D3(BJ)": -0.68, "rev-vdW-DF2": -0.65, "RPBE": -0.43}], "agreement": {"margin": 0.03, "all methods but CCSD(T) on a cluster and RPBE and ωB97M-V on a cluster": {"on_each_member's_sign": {"agree": 2, "disagree": 0}, "on_each_pair's_order": {"agree": 1, "disagree": 0}}, "all methods": {"on_each_member's_sign": {"agree": 2, "disagree": 0}, "on_each_pair's_order": {"agree": 1, "disagree": 0}}, "HSE06-D3(BJ) against r²SCAN+rVV10": {"on_each_member's_sign": {"agree": 2, "disagree": 0}, "on_each_pair's_order": {"agree": 1, "disagree": 0}, "mean_difference": 0.11, "mean_absolute_difference_as_percent_of_the_mean_size": 9.7, "mean_absolute_difference_in_changes_between_members_as_percent_of_their_mean_size": 18.8}, "rev-vdW-DF2 against r²SCAN+rVV10": {"on_each_member's_sign": {"agree": 2, "disagree": 0}, "on_each_pair's_order": {"agree": 1, "disagree": 0}, "mean_difference": 0.115, "mean_absolute_difference_as_percent_of_the_mean_size": 10.1, "mean_absolute_difference_in_changes_between_members_as_percent_of_their_mean_size": 12.9}, "RPBE against r²SCAN+rVV10": {"on_each_member's_sign": {"agree": 2, "disagree": 0}, "on_each_pair's_order": {"agree": 1, "disagree": 0}, "mean_difference": 0.59, "mean_absolute_difference_as_percent_of_the_mean_size": 52.0, "mean_absolute_difference_in_changes_between_members_as_percent_of_their_mean_size": 72.9}}}, {"quantity": "the reaction energy, in eV", "methods_and_checks": ["Plane-wave PAW DFT on slabs in VASP 6.6.1, with no zero-point terms. A learned potential proposed the structures, r²SCAN+rVV10 converged them, and any other method is a single point on those. Where 17 saddles from the same search were set against experiments, mostly for small molecules on silicon and metals, r²SCAN+rVV10's energy from the gas was off by 0.38 eV on average (70% of their mean size), and too low in 16. Against seven measured activation energies of eliminations from silanes, halodisilanes and germanes in the gas, r²SCAN+rVV10 with zero-point terms was off by 0.18 eV on average (8%), and missed our mark on the changes between like reactions (0.28 eV off, or about 100% of their mean size). On those molecules ωB97M-V (7%) and CCSD(T) (5%) met our marks. The highest step of one atom's removal didn't predict the measured activation energies of eight whole etches of Si and SiO₂, and missed our mark. Three of those, all by halogens or their atoms, had a stage for which no path to a stable product was found, and the other five were off by 0.8 eV on average (about 80%). These checks, and any counts of repeated searches, are from calculations in our DFT code, another code. The quickest 26 of 28 steps that were searched afresh in both codes had the same sort of outcome, though in one a search found only a part of the path. Their r²SCAN+rVV10 barriers and other energies differed by a mean 0.018 eV (under 2%), and by at most 0.05 eV but for two reaction energies (0.13 and 0.28 eV), whose searches probably found different products. The other 2 weren't compared. RPBE has no dispersion term, so can put a state that dispersion binds, as it does a large adsorbed molecule, far too high. The methods' agreement is therefore also counted without it. A value “on a cluster” is a hybrid's on the slab, corrected to the named method on a cluster that is cut from it, and so isn't independent of that hybrid's. A relay comes back unchanged, so it can't change this energy. Any differences here only show which forms of the surface and the product each case's search found."], "members": [{"member": "H₂O", "note": "Its own record lists a doubt.", "r²SCAN+rVV10": -0.4, "CCSD(T) on a cluster": -0.36, "HSE06-D3(BJ)": -0.4, "rev-vdW-DF2": -0.39, "RPBE": -0.58, "ωB97M-V on a cluster": -0.41}, {"member": "none", "note": "Its own record lists a doubt.", "r²SCAN+rVV10": -0.4, "CCSD(T) on a cluster": -0.36, "HSE06-D3(BJ)": -0.4, "rev-vdW-DF2": -0.39, "RPBE": -0.58, "ωB97M-V on a cluster": -0.41}], "agreement": {"margin": 0.03, "all methods but CCSD(T) on a cluster and RPBE and ωB97M-V on a cluster": {"on_each_member's_sign": {"agree": 2, "disagree": 0}, "on_each_pair's_order": {"agree": 0, "disagree": 0, "too_close_to_tell": 1}}, "all methods": {"on_each_member's_sign": {"agree": 2, "disagree": 0}, "on_each_pair's_order": {"agree": 0, "disagree": 0, "too_close_to_tell": 1}}, "HSE06-D3(BJ) against r²SCAN+rVV10": {"on_each_member's_sign": {"agree": 2, "disagree": 0}, "on_each_pair's_order": {"agree": 0, "disagree": 0, "too_close_to_tell": 1}, "mean_difference": 0.0, "mean_absolute_difference_as_percent_of_the_mean_size": 0.0, "mean_absolute_difference_in_changes_between_members_as_percent_of_their_mean_size": null}, "rev-vdW-DF2 against r²SCAN+rVV10": {"on_each_member's_sign": {"agree": 2, "disagree": 0}, "on_each_pair's_order": {"agree": 0, "disagree": 0, "too_close_to_tell": 1}, "mean_difference": 0.01, "mean_absolute_difference_as_percent_of_the_mean_size": 2.5, "mean_absolute_difference_in_changes_between_members_as_percent_of_their_mean_size": null}, "CCSD(T) on a cluster against r²SCAN+rVV10": {"on_each_member's_sign": {"agree": 2, "disagree": 0}, "on_each_pair's_order": {"agree": 0, "disagree": 0, "too_close_to_tell": 1}, "mean_difference": 0.04, "mean_absolute_difference_as_percent_of_the_mean_size": 10.0, "mean_absolute_difference_in_changes_between_members_as_percent_of_their_mean_size": null}, "RPBE against r²SCAN+rVV10": {"on_each_member's_sign": {"agree": 2, "disagree": 0}, "on_each_pair's_order": {"agree": 0, "disagree": 0, "too_close_to_tell": 1}, "mean_difference": -0.18, "mean_absolute_difference_as_percent_of_the_mean_size": 45.0, "mean_absolute_difference_in_changes_between_members_as_percent_of_their_mean_size": null}, "ωB97M-V on a cluster against r²SCAN+rVV10": {"on_each_member's_sign": {"agree": 2, "disagree": 0}, "on_each_pair's_order": {"agree": 0, "disagree": 0, "too_close_to_tell": 1}, "mean_difference": -0.01, "mean_absolute_difference_as_percent_of_the_mean_size": 2.5, "mean_absolute_difference_in_changes_between_members_as_percent_of_their_mean_size": null}}}]}